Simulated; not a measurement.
{"formula": "MoPd", "space_group": "Pmma", "property": "Bader charges", "method": {"name": "r²SCAN, with Bader's analysis of the density", "program": "our DFT code", "known_error": "In our tests on over 100 crystals, our DFT code's and VASP's mean charges of an element differed by 0.01 e in the median, and by about 0.3 e at most, in perchlorates, where our DFT code's match a calculation with all the electrons."}, "notes": ["A Bader charge is not an oxidation state: in a salt it's usually smaller, and in an alloy it also counts how the atoms share the space.", "Our own script averages the atoms' charges, and gives any maximum of the density on a bond between two like atoms of a non-metal or metalloid to those atoms.", "Electrons between the atoms, as in an electride, count as an atom's unless the density has a maximum there."], "structure": {"cell": {"a": 4.454, "b": 2.716, "c": 4.95}, "sites": [["Mo", "2e", 0.25, 0, 0.1579], ["Pd", "2f", 0.25, 0.5, 0.6583]], "relaxed_in": "r²SCAN", "starting_structure": "a calculated one from the Alexandria database"}, "values": {"mean_charges_e": {"Mo": 0.61, "Pd": -0.61}, "mean_basin_volumes_Å3": {"Mo": 14.2, "Pd": 15.8}}, "ground_state": {"method": "r²SCAN", "program": "our DFT code", "energy_above_hull_meV_per_atom": 73, "magnetic_order": "none"}, "run_times": {"this_property": ["Our DFT code, r²SCAN single point with Bader charges (4 atoms, 3,520 k-points): 15 s on 4 vCPUs (AMD EPYC)."]}}